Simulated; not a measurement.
{"series": "Al through monolayer 1H-MoS₂ with one S vacancy in the upper face, under biaxial tension", "what_changes": "the strain", "about": "These values are gathered from the members' own records, and the series may have further members that aren't given here. A pair of members is compared in the methods that have both. The methods disagree on it if two put it in opposite orders, each by more than any stated margin, and it's otherwise too close to tell if one is within that margin. Signs are counted likewise. A percentage is null where the mean size is within the margin. Agreement between methods doesn't show that they're right.", "quantities": [{"quantity": "the barrier for one neutral atom to pass through, from where it lands on the upper face (0 where it falls into the opening; a low one can hide a deep trap, as it leaves out the energy to get away), in eV", "methods_and_checks": ["Plane-wave PAW DFT in our DFT code, on a neutral, free-standing sheet. r²SCAN+rVV10 (in TaS₂ and NbS₂, rev-vdW-DF2) relaxed the minima and paths, which the learned potential PET-MAD-S 1.6 proposed, and the other functionals are single points at its structures. The barriers are unchecked, as we found no measured one for a metal's passage through a known opening. Against related measurements, mostly on supported sheets or bulk crystals, r²SCAN+rVV10 missed two of our marks. Taking a top under the free atom's energy plus 0.3 eV as passable, it gave 4 of 5 reported outcomes (3 of them inferred with DFT's help), but not the only one that was blocked, Au at bilayer silica. For K on graphene it gave a binding 46% (0.46 eV) stronger, and a height just over 7% lower, than those on graphite, against marks of 25% and 7%. It met our marks on 6 bond lengths in graphene's holes (1.2% off on average; 4 are EXAFS fits of N-doped carbon powders) and on adatoms' sites and magnetism (5 of 6 right, but not Co's site). The search can miss a lower path or minimum. A second one, with other random starts and twice the effort, moved 5 of 58 random cases' barriers by over 0.1 eV: one down by 0.4 eV (53%), and four up by 8 to 14%. Another learned potential led DFT to a barrier over 0.1 eV lower in 2 of 27 (by 4 to 5%), and to such a deeper minimum in 1 of 28 (by 7% of its binding). Cells about twice as large moved 10 barriers by 0.05 eV on average (1.5% of their mean, but 45% of the smallest), and their binding energies by up to 7%, though the cases that depend most on the k-mesh weren't among them. In 4 cases VASP, on the same structures, differed by up to 0.02 eV in the barrier (at most 8%) and up to 0.13 eV in the binding energy (29% of that one)."], "members": [{"member": "0%", "note": "In r²SCAN+rVV10 the cell's moment is 3 μB at the upper landing and 1 at the top, so the barrier assumes that the spin changes freely on the way.", "r²SCAN+rVV10": 4.17, "HSE06+rVV10": 4.04, "rev-vdW-DF2": 4.17, "RPBE": 4.21}, {"member": "2%", "note": "In r²SCAN+rVV10 the cell's moment is 3 μB at the upper landing and 1 at the top, so the barrier assumes that the spin changes freely on the way.", "r²SCAN+rVV10": 3.14, "HSE06+rVV10": 2.94, "rev-vdW-DF2": 3.19, "RPBE": 3.23}, {"member": "4%", "r²SCAN+rVV10": 2.45, "HSE06+rVV10": 2.22, "rev-vdW-DF2": 2.68, "RPBE": 2.59}, {"member": "6%", "note": "On the way from below the atom meets a trap, out of which it has to climb about 2.0 eV in r²SCAN+rVV10, more than the barrier from that side. In r²SCAN+rVV10 the cell's moment is 1 μB at the upper landing and 3 at the top, so the barrier assumes that the spin changes freely on the way.", "r²SCAN+rVV10": 2.08, "HSE06+rVV10": 1.47, "rev-vdW-DF2": 2.68, "RPBE": 2.56}], "agreement": {"margin": 0.1, "all methods": {"on_each_member's_sign": {"agree": 4, "disagree": 0}, "on_each_pair's_order": {"agree": 5, "disagree": 0, "too_close_to_tell": 1}}, "HSE06+rVV10 against r²SCAN+rVV10": {"on_each_member's_sign": {"agree": 4, "disagree": 0}, "on_each_pair's_order": {"agree": 6, "disagree": 0}, "mean_difference": -0.293, "mean_absolute_difference_as_percent_of_the_mean_size": 9.9, "mean_absolute_difference_in_changes_between_members_as_percent_of_their_mean_size": 21.1}, "rev-vdW-DF2 against r²SCAN+rVV10": {"on_each_member's_sign": {"agree": 4, "disagree": 0}, "on_each_pair's_order": {"agree": 5, "disagree": 0, "too_close_to_tell": 1}, "mean_difference": 0.22, "mean_absolute_difference_as_percent_of_the_mean_size": 7.4, "mean_absolute_difference_in_changes_between_members_as_percent_of_their_mean_size": 28.4}, "RPBE against r²SCAN+rVV10": {"on_each_member's_sign": {"agree": 4, "disagree": 0}, "on_each_pair's_order": {"agree": 5, "disagree": 0, "too_close_to_tell": 1}, "mean_difference": 0.187, "mean_absolute_difference_as_percent_of_the_mean_size": 6.3, "mean_absolute_difference_in_changes_between_members_as_percent_of_their_mean_size": 19.7}}}, {"quantity": "the atom's binding energy in the deepest minimum that was found at the opening with the sheet's atoms in their places, from the free atom (positive where it binds), in eV", "methods_and_checks": ["Plane-wave PAW DFT in our DFT code, on a neutral, free-standing sheet. r²SCAN+rVV10 (in TaS₂ and NbS₂, rev-vdW-DF2) relaxed the minima and paths, which the learned potential PET-MAD-S 1.6 proposed, and the other functionals are single points at its structures. The barriers are unchecked, as we found no measured one for a metal's passage through a known opening. Against related measurements, mostly on supported sheets or bulk crystals, r²SCAN+rVV10 missed two of our marks. Taking a top under the free atom's energy plus 0.3 eV as passable, it gave 4 of 5 reported outcomes (3 of them inferred with DFT's help), but not the only one that was blocked, Au at bilayer silica. For K on graphene it gave a binding 46% (0.46 eV) stronger, and a height just over 7% lower, than those on graphite, against marks of 25% and 7%. It met our marks on 6 bond lengths in graphene's holes (1.2% off on average; 4 are EXAFS fits of N-doped carbon powders) and on adatoms' sites and magnetism (5 of 6 right, but not Co's site). The search can miss a lower path or minimum. A second one, with other random starts and twice the effort, moved 5 of 58 random cases' barriers by over 0.1 eV: one down by 0.4 eV (53%), and four up by 8 to 14%. Another learned potential led DFT to a barrier over 0.1 eV lower in 2 of 27 (by 4 to 5%), and to such a deeper minimum in 1 of 28 (by 7% of its binding). Cells about twice as large moved 10 barriers by 0.05 eV on average (1.5% of their mean, but 45% of the smallest), and their binding energies by up to 7%, though the cases that depend most on the k-mesh weren't among them. In 4 cases VASP, on the same structures, differed by up to 0.02 eV in the barrier (at most 8%) and up to 0.13 eV in the binding energy (29% of that one)."], "members": [{"member": "0%", "r²SCAN+rVV10": 2.97, "HSE06+rVV10": 3.28, "rev-vdW-DF2": 2.57, "RPBE": 2.1}, {"member": "2%", "r²SCAN+rVV10": 3.19, "HSE06+rVV10": 3.51, "rev-vdW-DF2": 2.77, "RPBE": 2.3}, {"member": "4%", "r²SCAN+rVV10": 3.61, "HSE06+rVV10": 4.04, "rev-vdW-DF2": 3.29, "RPBE": 2.7}, {"member": "6%", "r²SCAN+rVV10": 4.04, "HSE06+rVV10": 4.06, "rev-vdW-DF2": 4.07, "RPBE": 3.46}], "agreement": {"margin": 0.1, "all methods": {"on_each_member's_sign": {"agree": 4, "disagree": 0}, "on_each_pair's_order": {"agree": 5, "disagree": 0, "too_close_to_tell": 1}}, "HSE06+rVV10 against r²SCAN+rVV10": {"on_each_member's_sign": {"agree": 4, "disagree": 0}, "on_each_pair's_order": {"agree": 5, "disagree": 0, "too_close_to_tell": 1}, "mean_difference": 0.27, "mean_absolute_difference_as_percent_of_the_mean_size": 7.8, "mean_absolute_difference_in_changes_between_members_as_percent_of_their_mean_size": 34.2}, "rev-vdW-DF2 against r²SCAN+rVV10": {"on_each_member's_sign": {"agree": 4, "disagree": 0}, "on_each_pair's_order": {"agree": 6, "disagree": 0}, "mean_difference": -0.277, "mean_absolute_difference_as_percent_of_the_mean_size": 8.5, "mean_absolute_difference_in_changes_between_members_as_percent_of_their_mean_size": 39.4}, "RPBE against r²SCAN+rVV10": {"on_each_member's_sign": {"agree": 4, "disagree": 0}, "on_each_pair's_order": {"agree": 6, "disagree": 0}, "mean_difference": -0.812, "mean_absolute_difference_as_percent_of_the_mean_size": 23.5, "mean_absolute_difference_in_changes_between_members_as_percent_of_their_mean_size": 27.8}}}]}